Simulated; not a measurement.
{"property": "binding of a point defect to a dislocation", "host": "Ge", "host_structure": "diamond-cubic", "dislocation": "90° Shockley partial", "burgers_vector": "1/6⟨112⟩, 2.32 Å long", "line": "⟨110⟩", "glide_plane": "{111}", "form": "glide set, with the single-period reconstruction, which in r²SCAN lies 0.05 eV/Å above the lowest form found", "defect": "Bi in place of Ge", "series": ["Substitutes for Ge, and its vacancy, at the 90° Shockley partial (single period) in Ge, by defect", "Bi in place of Ge at the dislocations of Ge, by dislocation", "Substitutional Bi at the 90° Shockley partial (single period) in diamond-cubic elements, by host"], "definition": "The defect's energy in the perfect crystal less that at its best place found at the core, each over the same cell without it, so that a positive value means attraction. The defect is defined by the atoms added and removed, and may take any shape. The main value has the Fermi level at the middle of each method's own gap, and on each side the charge that HSE06 makes stable there, among those found. The cores' own bands keep their filling.", "cell": "A periodic cell of 576 atoms, 16.1 Å long along the line, has two straight dislocations of opposite sign, joined by a ribbon of intrinsic stacking fault. Each lies 20 Å from the nearest other, and the cell was strained to cancel its mean stress, except along the line. One dislocation takes the defect.", "method": "Plane-wave PAW DFT in our DFT code, at 0 K, with no vibrations or spin–orbit coupling. Every run has a cutoff of 330 eV (the middle of its fade, and below the program's default for many elements), with our DFT code's larger frozen core for Ge, and Gaussian smearing of 0.01 eV. r²SCAN relaxed the structures, at its own lattice. The values in HSE06 and a dielectric-dependent r²SCAN hybrid (5.6% exact exchange, which is 1/ε∞ in r²SCAN) are single points on those. Each supercell's energy follows our DFT code's search for lower electronic states, magnetic ones included. The reference is a perfect supercell of 576 atoms with the same length along the line. Forces are under 0.02 eV/Å, at the k-point (¼, ¼, ¼). Charged cells have Kumagai and Oba's correction, with r²SCAN's static permittivity (a mean of 17.7), and the two cells are aligned by the potential at the atoms farthest from the cores. A charge counts only where our own test finds its carriers bound to the defect, and not spread through the cell or along a core. A carrier that only a hybrid's own relaxation would trap is missed.", "search": "At the core the learned potential PET-MAD made 66 relaxations, from unlike sites and from random leaps. At each charge of the main search another learned potential relaxed 46 starts. DFT relaxed 18 structures: the lowest of those and some sites picked for their strain or bonding, and at other charges its own lowest and some with a bond opened. The perfect crystal was searched likewise, with 3 in DFT.", "known_errors": "This kind of calculation missed its small check against measurements. In Si, r²SCAN binds neutral O 44% and neutral B 90% more strongly than measured, and neutral Au 53% more weakly, though measurements average over sites. A weaker check of sites, mostly against images of nitride alloys, passed with 9 of 10: in eight cases in GaN, AlN and diamond (four from one experiment) r²SCAN puts the solute on the observed side of the core, as its size alone would, and in GaN it picks the dislocation that gathers more Al, but not the one that gathers more Mg. Binding energies in other hosts, and the charge levels, are unchecked. In 15 repeats, a cell with 1.8 times the atoms changed r²SCAN's binding by 0.025 eV (3%) on average, and by up to 0.08 eV (20%) for a charged dopant in GaAs. In 5, a longer line changed it by 0.016 eV (1%) on average. In 29 random cases, two searches from different seeds, one twice as wide and neither with exchanges of atoms, gave main values within 0.05 eV in 25. For a vacancy and an interstitial in SiC they differed by 0.6 and 0.7 eV (19 and 66%). In 6 cases the energy at some charge differed by over 0.1 eV, so the other charges and the levels are less sure. On 67 bindings in 14 semiconductors, r²SCAN in VASP differed by 0.024 eV (2%) on average, and at most by 0.18 eV (43%), for Cu in InP. That leaves out five in which VASP ended in another spin state, and those in which it gave no value. In 58 tests of r²SCAN, PBEsol and RPBE on small cells, these settings gave forces within 0.5% of those at 600 eV with the default cores.", "doubts": ["Some of these results are doubtful; see the notes after them."], "charge": {"at_the_core": -1, "in_the_perfect_crystal": 1}, "binding_energy_eV": {"r²SCAN": 0.76, "HSE06": 0.73, "dielectric-dependent r²SCAN hybrid": 0.74}, "by_charge": {"+1": {"r²SCAN at the core": "4 Ge at 2.71–2.81 Å, 0.0 μB", "r²SCAN in the perfect crystal": "4 Ge at 2.70 Å, 0.0 μB", "binding_eV": {"r²SCAN": 0.4, "HSE06": 0.36}}, "0": {"r²SCAN at the core": "4 Ge at 2.69–2.90 Å, 1.0 μB, and metastable, as freeing carriers to a band gains 0.08 eV", "r²SCAN in the perfect crystal": "leaves electrons in a band"}, "−1": {"r²SCAN at the core": "3 Ge at 2.72–2.73 Å, 0.0 μB", "r²SCAN in the perfect crystal": "leaves electrons in a band"}, "−3": {"r²SCAN at the core": "leaves electrons in a band", "r²SCAN in the perfect crystal": "not calculated"}}, "charge_levels": {"about": "Transitions between the charges that count, in eV above the perfect crystal's valence edge, so with no shallow, hydrogen-like ones. HSE06 has only the charges that r²SCAN makes stable, or nearly so, in or near its gap, at the core or in the crystal. The core's are given only within the window in which the clean core stays neutral, as judged by the clean array's bands and by opening a bond to trap two carriers.", "r²SCAN": {"crystal's_gap": 0.34, "in_the_perfect_crystal": "none found", "window": [0.02, 0.25], "at_the_core": "none found"}, "HSE06": {"crystal's_gap": 0.77, "in_the_perfect_crystal": "none found", "window": [0.04, 0.61], "at_the_core": {"+1/−1": 0.2}, "binding_eV_with_the_Fermi_level_at_the_window's_ends": [0.36]}}, "by_place": {"about": "r²SCAN's binding at each unlike place that it relaxed, with the charge +1 there and in the perfect crystal.", "columns": ["x from the core's middle (Å)", "y", "the clean site's volume (% over the crystal's)", "nearest atoms", "binding (eV)"], "rows": [[0.7, 3.4, 7.0, "4 Ge at 2.71–2.81 Å", 0.4], [-1.6, 2.7, 6.2, "4 Ge at 2.72–2.80 Å", 0.31], [-0.9, -0.7, 0.8, "4 Ge at 2.67–2.83 Å", 0.29], [-2.1, 0.2, 1.7, "4 Ge at 2.67–2.78 Å", 0.24], [10.1, 9.4, 0.1, "4 Ge at 2.69–2.70 Å", 0.0, "between the dislocations"], [-0.4, -4.0, -6.1, "4 Ge at 2.64–2.69 Å", -0.18]]}, "structures_in_r²SCAN": {"about": "Of the main states. Atoms are given in Å from the guest, with z along the line, and at the core y normal to {111}. The crystal's nearest neighbours are 2.46 Å apart. A Löwdin charge depends on its basis, and suits only a comparison of the two places.", "clean_core": {"period_ang": 4.02, "in_8.03_ang_of_line": {"rings_of_3_4_5_or_7_atoms": {"5": 2, "7": 6}, "atoms_without_their_four_usual_neighbours": {}}, "shortest_and_longest_bonds_ang": {"Ge–Ge": [2.4, 2.56]}, "least_and_greatest_bond_angle_deg": [96, 134]}, "at_the_core": {"ang_from_the_core's_middle": 4.5, "side": "the extra half-plane's (compressed)", "clean_site's_Voronoi_volume_percent_over_the_crystal's": 0.2, "clean_site's_neighbours": {"Ge": 4}, "electron's_potential_energy_at_the_clean_site_over_the_far_atoms'_eV": 0.01, "nearest_atoms": "3 Ge at 2.72–2.73 Å", "ang_off_its_site": 0.45, "host_atoms_that_moved_over_0.3_bonds": 2, "Lowdin_charge_e": 0.24, "moment_added_to_the_cell_muB": 0.0, "charge_correction_eV": 0.04, "atoms": ["Bi 0.00 0.00 0.00", "Ge 0.82 -2.59 -0.03", "Ge 1.62 0.85 -2.01", "Ge 1.50 0.83 2.12", "Ge -3.34 0.73 0.01", "Ge -1.47 -3.37 -0.03", "Ge -3.06 -0.22 -2.30", "Ge -0.21 3.94 -0.02", "Ge -3.19 -0.21 2.37", "Ge 1.13 3.28 2.00", "Ge 1.15 3.29 -2.02", "Ge 0.58 -0.01 -4.01", "Ge -2.68 3.15 -0.04", "Ge 0.39 -0.01 4.13", "Ge -2.60 -2.57 2.01", "Ge -2.56 -2.60 -2.08", "Ge 1.93 -3.32 2.01", "Ge 3.85 0.00 2.06", "Ge 1.94 -3.33 -2.06", "Ge 3.93 0.00 -1.96"]}, "in_the_perfect_crystal": {"nearest_atoms": "4 Ge at 2.70 Å", "ang_off_its_site": 0.0, "host_atoms_that_moved_over_0.3_bonds": 0, "Lowdin_charge_e": 0.35, "moment_added_to_the_cell_muB": 0.0, "charge_correction_eV": 0.05, "atoms": ["Bi 0.00 0.00 0.00", "Ge 1.28 -0.90 2.20", "Ge 1.28 -0.90 -2.20", "Ge 0.00 2.70 0.00", "Ge -2.54 -0.90 0.00", "Ge -0.01 0.01 -4.07", "Ge -0.01 0.01 4.07", "Ge -3.53 0.01 -2.05", "Ge -2.34 -3.34 0.00", "Ge -3.53 0.01 2.05", "Ge -1.18 3.32 -2.05", "Ge 1.18 -3.34 -2.03", "Ge -1.18 3.32 2.05", "Ge 1.18 -3.34 2.03", "Ge 3.54 0.01 -2.03", "Ge 2.37 3.32 0.00", "Ge 3.54 0.01 2.03"]}}, "notes_on_the_results": {"doubts": ["Our DFT code warned of gap_may_close in HSE06 and the dielectric-dependent r²SCAN hybrid."]}, "run_times": ["r²SCAN relaxation of the host alone in the dipole's cell, with a search for lower electronic states, in our DFT code (576 atoms): 386 s on 32 vCPUs (AMD EPYC).", "a search of a defect's sites and shapes, with the learned potential PET-MAD, 2 runs (576 atoms): 124 to 224 s each on 16 vCPUs (AMD EPYC).", "r²SCAN relaxation of the defect in the dipole's cell, with a search for lower electronic states, in our DFT code, 18 runs (576 atoms): 29 to 50 s each on one H100.", "relaxations with a learned potential, and not DFT, 7 runs (576 atoms): 4 to 12 s each on one shared H100.", "r²SCAN relaxation of the host after the guest has left, in the dipole's cell, with a search for lower electronic states, in our DFT code, 2 runs (576 atoms): 31 to 34 s each on one H100.", "HSE06 single point of the defect in the dipole's cell, with a search for lower electronic states, in our DFT code, 3 runs (576 atoms): 52 to 57 s each on one H100.", "HSE06 single point of the host alone in the dipole's cell, with a search for lower electronic states, in our DFT code (576 atoms): 48 s on one H200.", "r²SCAN relaxation of carriers that the clean core traps, in the dipole's cell, with a search for lower electronic states, in our DFT code, 2 runs (576 atoms): 402 to 1,248 s each on 32 vCPUs (AMD EPYC).", "dielectric-dependent r²SCAN hybrid single point of the defect in the dipole's cell, with a search for lower electronic states, in our DFT code (576 atoms): 67 s on one H100.", "dielectric-dependent r²SCAN hybrid single point of the host alone in the dipole's cell, with a search for lower electronic states, in our DFT code (576 atoms): 57 s on one H200.", "r²SCAN relaxation of the host alone in the perfect supercell, with a search for lower electronic states, in our DFT code (576 atoms): 359 s on 32 vCPUs (AMD EPYC).", "r²SCAN relaxation of the defect in the perfect supercell, with a search for lower electronic states, in our DFT code, 3 runs (576 atoms): 479 to 975 s each on 32 vCPUs (AMD EPYC).", "HSE06 single point of the defect in the perfect supercell, with a search for lower electronic states, in our DFT code (576 atoms): 48 s on one H200.", "HSE06 single point of the host alone in the perfect supercell, with a search for lower electronic states, in our DFT code (576 atoms): 46 s on one H200.", "dielectric-dependent r²SCAN hybrid single point of the defect in the perfect supercell, with a search for lower electronic states, in our DFT code (576 atoms): 64 s on one H200.", "dielectric-dependent r²SCAN hybrid single point of the host alone in the perfect supercell, with a search for lower electronic states, in our DFT code (576 atoms): 62 s on one H200."]}